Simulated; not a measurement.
{"material": "amorphous As₄₃S₅₇", "family": "infrared chalcogenide glasses", "design": {"base": "S", "second": "As", "second_percent": 43, "third": null, "third_percent": 0, "fourth": null, "fourth_percent": 0}, "nominal_atomic_percent": {"As": 43.0, "S": 57.0}, "method": "One cell of this glass, which learned potentials quenched from the melt and DFT then relaxed. One cell's values scatter about the glass's. The melts were cooled under a load, which was chosen to bring six trial glasses near their measured densities. So fast a quench leaves more disorder than a real glass has, and the composition may really crystallise or unmix. VASP then calculated the cells in r²SCAN+rVV10 at one k-point, without spin. A learned potential proposes how the ions follow a strain or a field, and directions in which it slides are pinned. That can leave one cell's modulus a fifth too high. The moduli are Voigt's averages, an upper bound. Neighbours are counted within 0.4 Å of the sum of their covalent radii but not across four-membered rings, and their means are over the atoms. The mean bond length averages each kind of bond's median. The formation energy is from the elements' crystals and molecules, with no correction. The electrons' responses are plain r²SCAN's. The spectrum is of independent electrons on a finer mesh, with the empty bands raised by HSE06's shift. Tauc's line is fitted where α is 100,000 to 400,000 per cm. The index is at 1550 nm, from that spectrum alone. The index leaves out the defects' absorption, below the Tauc gap or under 0.25 eV in r²SCAN. A nearly gapless cell's index can be a fifth from the others'.", "check_against_measurements": {"summary": "Against measurements on chalcogenide films and glasses, this method's mean error, and its root-mean-square error in a change, were: density 3% low and 4% (32 cases, and 1 with no value); Young's modulus 14% low and 20% (32 cases); index 7% high and 11% (18 cases); dielectric constant κ 4% high and 24% (8 cases, and 2 with no value); Tauc gap 22% low and 29% (27 cases). Over amorphous materials of all sorts, they were 1% high and 2% for 50 bond lengths, and 1% high and 13% for 53 coordination numbers. Between like materials the Tauc gap did no better than predicting no change. There were too few cases to judge dielectric constant κ. No formation energy or thermal conductivity was compared.", "properties": {"density": {"bar": "met", "least_change_taken_as_resolved": "10%"}, "Young's modulus": {"bar": "missed, with an error in a change of 20%, against a bar of 13% and 44% for predicting no change", "least_change_taken_as_resolved": "22%"}, "refractive index": {"bar": "missed, with an error in a change of 11%, against a bar of 3.5% and 22% for predicting no change", "least_change_taken_as_resolved": "13%"}, "mean bond length": {"bar": "missed, with an error in a change of 2.7% among films, against a bar of 2% and 22% for predicting no change", "least_change_taken_as_resolved": "4%"}, "mean coordination number": {"bar": "missed, with an error in a change of 13% (15% among films), against a bar of 10% and 69% for predicting no change", "least_change_taken_as_resolved": "17%"}}, "failed": {"Tauc gap, between like materials": "an error in a change of 29%, against a bar of 9% and 24% for predicting no change"}}, "atoms_in_the_cell": {"As": 44, "S": 58}, "density_g_per_cm3": 3.094, "youngs_modulus_gpa": 13.764, "mean_coordination": 2.431, "mean_bond_length_angstrom": 2.294, "formation_energy_ev_per_atom": -0.059, "static_dielectric_constant": 8.458, "refractive_index": 2.441, "tauc_gap_ev": 2.07, "bulk_modulus_gpa": 11.009, "shear_modulus_gpa": 5.328, "electronic_dielectric_constant": 5.898, "hse06_gap_between_levels_at_gamma_ev": 2.088, "failures": [], "structure_from_the_learned_potential": {"cubic_cell_side_angstrom": 13.908, "positions_angstrom": {"As": [[8.631, 0.676, 0.623], [3.396, 3.392, 4.242], [6.566, 13.829, 8.606], [9.684, 7.175, 5.734], [11.983, 13.763, 9.858], [7.879, 11.314, 13.267], [7.652, 0.622, 4.034], [2.057, 10.451, 5.427], [0.258, 12.211, 13.8], [4.231, 6.437, 1.801], [2.441, 10.752, 1.892], [13.177, 13.127, 3.109], [2.309, 0.528, 4.709], [9.641, 6.826, 0.055], [6.128, 0.669, 1.2], [4.113, 4.187, 10.759], [0.171, 12.247, 7.978], [8.733, 7.398, 11.673], [10.679, 0.049, 5.7], [10.948, 10.747, 4.511], [5.628, 10.643, 8.722], [9.334, 1.704, 9.939], [7.468, 8.329, 5.51], [5.496, 3.367, 13.613], [3.705, 8.59, 13.435], [9.562, 3.853, 0.942], [2.126, 2.415, 12.9], [12.232, 0.939, 12.698], [1.612, 8.354, 9.429], [10.134, 4.669, 10.088], [6.345, 4.845, 8.381], [7.247, 2.453, 6.38], [11.204, 10.418, 0.658], [13.854, 3.607, 13.362], [0.288, 4.403, 2.538], [3.673, 12.252, 7.944], [4.842, 8.233, 3.42], [8.131, 9.46, 2.205], [3.381, 7.474, 5.32], [10.518, 6.746, 8.825], [13.332, 9.507, 11.904], [13.749, 7.078, 7.091], [12.158, 5.746, 4.41], [5.584, 7.449, 10.443]], "S": [[5.249, 1.174, 13.09], [5.825, 7.064, 8.201], [6.651, 6.96, 3.935], [6.448, 4.55, 6.14], [12.605, 8.74, 0.042], [2.377, 7.444, 0.989], [3.683, 9.357, 6.6], [7.81, 10.197, 4.304], [0.057, 0.201, 4.998], [8.525, 13.206, 5.633], [12.8, 2.745, 11.493], [6.731, 12.069, 10.054], [9.726, 10.063, 12.835], [4.348, 0.271, 8.897], [1.32, 10.608, 12.613], [0.298, 13.787, 12.193], [13.734, 9.076, 8.172], [1.956, 5.159, 3.913], [2.536, 1.828, 2.826], [12.809, 2.041, 0.734], [4.284, 3.909, 8.543], [7.075, 1.563, 10.059], [4.379, 10.38, 0.788], [0.473, 7.603, 11.337], [7.989, 5.494, 0.853], [10.894, 5.036, 13.446], [8.662, 13.333, 12.651], [8.652, 2.582, 4.596], [1.52, 8.462, 4.455], [2.064, 12.88, 1.08], [12.538, 11.616, 9.549], [8.169, 11.64, 1.592], [1.699, 6.424, 8.23], [5.517, 7.3, 0.091], [8.673, 2.497, 13.238], [10.405, 9.056, 2.299], [12.6, 3.563, 3.921], [13.138, 6.396, 2.465], [6.122, 2.833, 1.868], [13.095, 10.872, 3.625], [9.938, 13.769, 8.771], [11.26, 8.811, 5.736], [9.572, 3.311, 8.343], [2.032, 3.402, 10.809], [11.013, 13.71, 3.402], [9.978, 5.984, 3.82], [3.429, 11.4, 3.823], [11.332, 11.946, 6.458], [8.151, 5.288, 11.022], [4.641, 9.537, 10.438], [12.481, 5.748, 8.467], [3.598, 6.44, 10.91], [3.297, 3.987, 0.118], [13.515, 0.549, 8.383], [10.874, 7.556, 10.945], [2.371, 2.385, 6.015], [5.75, 1.186, 5.143], [1.985, 11.856, 9.379]]}}, "structure_relaxed_by_dft": {"cubic_cell_side_angstrom": 14.039, "positions_angstrom": {"As": [[8.512, 0.618, 0.542], [3.44, 3.464, 3.923], [6.861, 13.743, 8.818], [9.936, 7.396, 5.855], [12.248, 0.004, 9.929], [7.947, 11.364, 13.485], [7.848, 0.603, 3.942], [2.172, 10.468, 5.542], [0.294, 12.251, 13.973], [4.453, 6.516, 1.907], [2.522, 10.774, 2.032], [13.211, 13.321, 3.003], [2.25, 0.562, 4.215], [9.483, 6.799, 0.19], [5.964, 0.642, 0.961], [4.057, 4.187, 10.811], [0.361, 12.44, 8.168], [8.692, 7.311, 11.851], [10.834, 0.12, 5.7], [11.152, 10.973, 4.56], [5.747, 10.73, 8.918], [9.498, 1.778, 9.933], [7.673, 8.54, 5.679], [5.535, 3.482, 13.642], [3.795, 8.639, 13.656], [9.47, 3.724, 1.031], [2.116, 2.539, 13.084], [12.432, 0.929, 12.95], [1.566, 8.343, 9.728], [10.136, 4.735, 10.109], [6.144, 4.739, 8.299], [7.114, 2.335, 6.277], [11.243, 10.478, 0.648], [13.945, 3.709, 13.485], [0.273, 4.672, 2.481], [3.781, 12.271, 8.024], [5.016, 8.305, 3.574], [8.24, 9.586, 2.315], [3.475, 7.497, 5.407], [10.547, 6.926, 9.028], [13.481, 9.536, 12.131], [13.821, 7.282, 7.327], [12.307, 5.86, 4.495], [5.604, 7.401, 10.337]], "S": [[5.199, 1.328, 12.984], [5.689, 6.986, 8.074], [6.864, 7.089, 4.171], [6.146, 4.37, 6.071], [12.679, 8.801, 0.09], [2.552, 7.504, 1.152], [3.796, 9.378, 6.703], [7.96, 10.377, 4.401], [0.031, 0.394, 4.771], [8.663, 13.458, 5.715], [12.925, 2.695, 11.665], [6.623, 12.14, 10.42], [9.715, 10.025, 13.015], [4.644, 0.227, 8.607], [1.373, 10.618, 12.842], [0.409, 13.938, 12.482], [13.807, 9.192, 8.527], [2.013, 5.271, 3.892], [2.383, 2.059, 2.481], [12.944, 2.163, 0.783], [4.063, 3.895, 8.587], [7.262, 1.458, 10.145], [4.423, 10.496, 0.843], [0.441, 7.587, 11.649], [7.91, 5.37, 1.01], [10.858, 5.059, 13.858], [8.768, 13.344, 12.757], [8.617, 2.648, 4.586], [1.606, 8.501, 4.559], [2.031, 12.898, 1.263], [12.797, 11.88, 9.699], [8.349, 11.758, 1.658], [1.629, 6.501, 8.421], [5.651, 7.402, 0.147], [8.712, 2.458, 13.325], [10.52, 9.156, 2.363], [12.735, 3.733, 3.821], [13.276, 6.674, 2.611], [6.128, 2.766, 1.729], [13.242, 11.068, 3.576], [10.195, 13.978, 8.82], [11.522, 9.007, 5.771], [9.543, 3.404, 8.344], [1.975, 3.429, 10.942], [11.052, 13.832, 3.398], [10.108, 6.14, 3.972], [3.56, 11.415, 3.927], [11.641, 12.197, 6.451], [8.133, 5.219, 11.094], [4.635, 9.484, 10.415], [12.501, 5.917, 8.636], [3.618, 6.474, 10.99], [3.336, 4.191, 14.028], [13.792, 0.63, 8.431], [10.879, 7.439, 11.258], [2.653, 2.241, 5.695], [5.822, 1.017, 4.887], [2.16, 12.147, 9.592]]}}, "run_times": ["melt and quench on a learned NEP in LAMMPS, and an anneal on PET-MAD-S 1.6, 6 runs (98 to 102 atoms): 712 to 771 s each on 4 vCPUs (Intel Xeon).", "r²SCAN+rVV10 relaxation in VASP, 6 runs (98 to 102 atoms): 268 to 2,216 s each on 16 vCPUs (AMD EPYC, Intel Xeon).", "r²SCAN response to a field in VASP, 4 runs (98 to 102 atoms): 831 to 2,073 s each on 16 vCPUs (AMD EPYC, Intel Xeon).", "r²SCAN+rVV10 force constants in VASP, 4 runs (98 to 102 atoms): 434 to 778 s each on 16 vCPUs (AMD EPYC, Intel Xeon).", "r²SCAN+rVV10 elastic constants in VASP, 6 runs (98 to 102 atoms): 544 to 1,038 s each on 16 vCPUs (AMD EPYC, Intel Xeon).", "HSE06 levels in VASP, 4 runs (98 to 102 atoms): 162 to 188 s each on 16 vCPUs (AMD EPYC, Intel Xeon).", "r²SCAN optical spectrum in VASP, 4 runs (98 to 102 atoms): 381 to 588 s each on 16 vCPUs (AMD EPYC, Intel Xeon)."]}